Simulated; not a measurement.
{"formula": "Rb2GaSb2", "space_group": "Pnma", "property": "Mössbauer parameters", "of": {"nucleus": "121Sb"}, "method": {"name": "r²SCAN+rVV10", "program": "dft", "known_error": "In our tests its isomer shifts missed 16 measured ones by 0.5 mm/s on average, and its quadrupole couplings missed 83 measured ones of various elements, three of them Sb's, by 10% in the median."}, "notes": ["The parameters are for atoms at rest. Velocities are for the γ ray of 37.13 keV. The coupling is eQVzz, for the ground level's tabulated quadrupole moment Q of −543 mb (Stone, IAEA, INDC(NDS)-0833, 2021). A site's number counts its element's sites in the structure's order.", "The isomer shift is against InSb, from the density at the nucleus by a straight line that is fitted to the measured shifts of 16 sites. In our tests that line put InSb itself at +0.47 mm/s, and not at zero. How well it ranks similar crystals hasn't been tested.", "Spin–orbit coupling is left out, which can move the gradients at and beside Sb. In our tests it moved some heavy elements' by next to nothing, and Bi's in Bi₂Se₃ by over half.", "Where the asymmetry is near 1, the signs and Vzz's axis say little.", "The remaining notes are on the crystal's structure and ground state.", "Without spin–orbit coupling, a narrow gap in r²SCAN+rVV10 of a compound of Sb, Te, Hg or Tl can be too wide as well as too narrow."], "caution": "Some of these results are doubtful; see the notes after them.", "structure": {"cell": {"a": 15.417, "b": 10.709, "c": 9.229}, "sites": [["Rb", "8d", 0.0192, 0.0337, 0.2205], ["Rb", "8d", 0.2278, 0.5345, 0.6102], ["Ga", "4c", 0.0921, 0.25, 0.6037], ["Ga", "4c", 0.3182, 0.25, 0.7797], ["Sb", "4c", 0.1537, 0.25, 0.8623], ["Sb", "4c", 0.1936, 0.25, 0.3833], ["Sb", "4c", 0.3619, 0.25, 0.5087], ["Sb", "4c", 0.434, 0.25, 0.986]], "relaxed_in": "r²SCAN+rVV10", "starting_structure": "a measured one from the Crystallography Open Database"}, "values": {"sites": {"Sb1": {"isomer_shift_mm_per_s": -0.06, "quadrupole_coupling_mm_per_s": 5.92, "Vzz_1e21_V_per_m2": 13.5, "asymmetry": 0.97}, "Sb2": {"isomer_shift_mm_per_s": 0.0, "quadrupole_coupling_mm_per_s": -13.75, "Vzz_1e21_V_per_m2": 31.4, "asymmetry": 0.65, "Vzz_axis": "at 62° to its shortest bond (to Ga)"}, "Sb3": {"isomer_shift_mm_per_s": -0.37, "quadrupole_coupling_mm_per_s": -12.85, "Vzz_1e21_V_per_m2": 29.3, "asymmetry": 0.76, "Vzz_axis": "at 64° to its shortest bond (to Ga)"}, "Sb4": {"isomer_shift_mm_per_s": 0.36, "quadrupole_coupling_mm_per_s": -7.58, "Vzz_1e21_V_per_m2": 17.3, "asymmetry": 0.66, "Vzz_axis": "at 35° to its shortest bond (to Ga)"}}, "mean_isomer_shift_mm_per_s": -0.02}, "ground_state": {"method": "r²SCAN+rVV10", "program": "dft", "energy_above_hull_meV_per_atom": 0, "magnetic_order": "none"}, "notes_on_the_results": {"notes": ["At Sb1 the asymmetry is so near 1 that the quadrupole coupling and Vzz have no sign.", "By Löwdin's projections, Sb2's valence shell holds 1.64 s and 3.88 p electrons, of which the p orbital along the axis of Vzz holds 1.00 electrons, and the two across it 1.44 each on average; Sb3's valence shell holds 1.67 s and 3.79 p electrons, of which the p orbital along the axis of Vzz holds 0.97 electrons, and the two across it 1.41 each on average; Sb4's valence shell holds 1.57 s and 3.95 p electrons, of which the p orbital along the axis of Vzz holds 1.07 electrons, and the two across it 1.44 each on average. These counts move charge from anions to cations, so they compare only between sites with like neighbours, and to about 0.03 electron. In our tests such counts followed large changes of a gradient, but not always those of about 10%. In a few test crystals an s electron was worth about −19 mm/s of shift, and a p electron +1."]}, "run_times": {"this_property": ["r²SCAN+rVV10 single point with electric field gradients (40 atoms, 36 k-points): 60 s on 16 vCPUs (AMD EPYC).", "r²SCAN+rVV10 single point (40 atoms, 36 k-points): 67 s on 16 vCPUs (AMD EPYC).", "Together these used 34 vCPU-minutes."]}}